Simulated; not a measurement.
{"formula": "RbMnP", "space_group": "P4/nmm", "property": "dielectric response", "method": {"name": "r²SCAN+rVV10 finite displacements for the vibrations and the Born charges, by forces and Berry phases, and HSE06 perturbation theory for the electronic permittivity, at 0 K, in its magnetic order", "program": "dft", "known_error": "In our tests of this method on magnetic insulators in which HSE06 gave a value, most of them with a U, the electronic permittivity was typically 5% from the measured one (12 crystals, whose mean errors reached 10%), and the static one typically 7% (15, many measured at room temperature, whose mean errors reached 21%)."}, "notes": ["Perturbation theory here doesn't take r²SCAN with spin, so the electronic permittivity is HSE06's, on the same structure.", "The indices and the reflectance, at normal incidence, hold well below the gap and above the vibrations, and the polarisability is by Clausius and Mossotti's relation. A single permittivity is a mean over directions, and the single index and the reflectance follow from the mean electronic permittivity. The principal indices are listed lowest first, and the birefringence is their spread.", "Tensors have x along a and y in the plane of a and b, and a Born tensor is that of the atom at its site's listed position, with a row for each direction of the field.", "The listed frequencies are harmonic, at Γ and transverse, with each degenerate set given once. Stability away from Γ wasn't calculated.", "The remaining notes are on the crystal's structure and ground state.", "Without a U, the gap in r²SCAN+rVV10 of a compound with moments on an open d shell can be several times too narrow.", "r²SCAN+rVV10 can choose the wrong magnetic order, or give one to a crystal that really has none."], "caution": "Some of these results are doubtful; see the notes after them.", "structure": {"origin_choice": 2, "cell": {"a": 4.233, "c": 8.051}, "sites": [["Rb", "2c", 0.25, 0.25, 0.3554], ["Mn", "2a", 0.75, 0.25, 0], ["P", "2c", 0.25, 0.25, 0.8357]], "relaxed_in": "r²SCAN+rVV10", "starting_structure": "a calculated one from the Materials Project"}, "values": {"static_permittivity": 9.49, "electronic_permittivity": 6.46, "ionic_permittivity": 3.03, "refractive_index": 2.54, "principal_refractive_indices": [2.25, 2.675, 2.675], "birefringence": 0.424, "reflectance_below_the_gap": 0.189, "electronic_polarisability_Å3_per_formula_unit": 11.1, "static_permittivity_tensor": [[10.6, 0, 0], [0, 10.6, 0], [0, 0, 7.35]], "electronic_permittivity_tensor": [[7.15, 0, 0], [0, 7.15, 0], [0, 0, 5.06]], "born_charges_e": [{"site": "Rb", "mean": 1.14, "tensor": [[1.07, 0, 0], [0, 1.07, 0], [0, 0, 1.27]]}, {"site": "Mn", "mean": 1.16, "tensor": [[1.63, 0, 0], [0, 1.63, 0], [0, 0, 0.2]]}, {"site": "P", "mean": -2.29, "tensor": [[-2.7, 0, 0], [0, -2.7, 0], [0, 0, -1.48]]}], "infrared_active_frequencies_cm-1": [101, 121, 271, 291], "permittivity_that_each_adds": [0.49, 0.63, 1.77, 0.13], "other_optical_frequencies_cm-1": [80, 102, 157, 166, 256, 267], "highest_polar_longitudinal_frequency_cm-1": 318}, "ground_state": {"method": "r²SCAN+rVV10", "program": "dft", "energy_above_hull_meV_per_atom": 0, "magnetic_order": "antiferromagnetic"}, "notes_on_the_results": {"notes": ["Of the 3.03 that the ions add to the mean permittivity, 1.77 comes from the vibration at 271 cm⁻¹ (kinetic energy 71% P and 29% Mn), 0.63 from that at 121 cm⁻¹ (50% Rb, 30% Mn and 20% P) and 0.49 from that at 101 cm⁻¹ (50% Rb, 39% Mn and 11% P). The polar vibrations' mean frequency, weighted by what each adds and taken over inverse squares, is 161 cm⁻¹.", "The lowest optical vibration's kinetic energy is 98% Rb, and the highest one's 62% P and 38% Mn.", "Where the gap without exact exchange is narrow or closed, as it is here, HSE06's electronic permittivity can be far off.", "Whether it has a gap depends on its magnetic state, since it is a metal in at least one other that was tried.", "The structure's symmetry forbids piezoelectricity.", "For comparison, the crystal was relaxed again and calculated wholly in PBEsol, with a U of 3.9 eV on Mn, without dispersion forces. Its volume there is 4.2% larger. Its gap on the k-mesh is then 1.29 eV. That gives a mean electronic permittivity of 7.13 and a static one of 11.1, with the lowest vibration at 76 cm⁻¹. That relaxation, and any run in PBEsol with phonons or Berry phases, count in this record's times, but not in its values.", "The remaining notes are on the crystal's structure and ground state.", "The crystal's relaxation moved far from the starting structure.", "The crystal's strongest bonds, judged by their lengths, formed layers before its relaxation, and now form a three-dimensional network."]}, "run_times": {"this_property": ["r²SCAN+rVV10 finite-difference Γ-point phonons with their ground state (12 atoms, 72 k-points, spin-polarised): 58 s on 16 vCPUs (AMD EPYC).", "r²SCAN+rVV10 single point with Berry-phase polarisation, 9 runs (12 atoms, 243 k-points, spin-polarised): 8 to 59 s each on 16 vCPUs (AMD EPYC), summing to 4.2 min.", "HSE06 single point (12 atoms, 32 k-points, spin-polarised): 29 s on 16 vCPUs (AMD EPYC).", "HSE06 DFPT permittivity and Born charges with their ground state (12 atoms, 32 k-points, 400-point k-mesh for the field's response in a reduced basis, 784-point k-mesh for the sum of the electric susceptibility, 9-point k-mesh for the exact exchange in that response, spin-polarised): 49 min on 32 vCPUs (Intel Xeon).", "PBEsol+U single point, 2 runs (12 atoms, spin-polarised): 5 s (32 k-points) and 10 s (144 k-points) on 4 vCPUs (AMD EPYC).", "PBEsol+U relaxation (12 atoms, 32 k-points, spin-polarised, 5 steps): 8 s on 4 vCPUs (AMD EPYC).", "PBEsol+U single point with band energies (12 atoms, 144 k-points, bands at 42 k-points, spin-polarised): 12 s on 16 vCPUs (AMD EPYC).", "PBEsol+U single point with band energies (12 atoms, 144 k-points, bands at 3 k-points, spin-polarised): 12 s on 4 vCPUs (AMD EPYC).", "PBEsol+U DFPT Γ-point phonons, permittivity and Born charges with their ground state (12 atoms, 72 k-points, 243-point k-mesh for the density and further k-points of its own for the field's response, spin-polarised): 74 s on 16 vCPUs (AMD EPYC).", "Together these used 28 vCPU-hours."]}}